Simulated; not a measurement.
{"fragment": "MoCl2", "formula": "MoCl2", "face": "β-Mo₂N(001)", "about": "Part of a network of reactions for the thermal atomic layer deposition of Mo2N on itself. The slab was cut from the crystal at rev-vdW-DF2's lattice (a = 4.244, c = 7.987 Å), and is 10.3 Å thick, with its lowest 67% of atoms held and Mo and N outermost. In rev-vdW-DF2 it had the lowest surface energy of 12 endings with the film's own formula, of 8 low-index faces that aren't polar, each in its smallest cell. In rev-vdW-DF2's tests of this slab with Cl, CO and an adatom, a finer k-mesh than the energies' moved an energy of adsorption by up to 0.03 eV (1.3%), a wider cell (where the site was the same) by 0.01 eV (0.4%), and more held layers by 0.01 eV (0.6%), where the percentages are of those energies' mean size. In rev-vdW-DF2 3.5% of the bulk crystal's phonon modes are imaginary, down to 125i cm⁻¹, so it may distort, though this slab didn't. By that functional's static energies this ending would take up more N wherever the film is stable, so a lone fragment here binds to a face that would probably be partly covered. Vibrations are taken on a rigid slab, so by the reduced mass the stretch of a bond to one of its N, other than H's, can be a quarter or more too low. The film is taken to be this form of the crystal, though it may grow in another, or be amorphous.", "method": "Plane-wave PAW DFT. rev-vdW-DF2 made the structures and vibrations, from starts that learned potentials proposed, and r²SCAN+rVV10, optB88-vdW and RPBE are single points on those structures. optB88-vdW is close kin to rev-vdW-DF2, so their agreement shows little, and RPBE has no dispersion, so it binds large fragments too weakly. A star marks what is adsorbed. Each fragment is alone in its cell on a clean face, where a film that grows is crowded and rough. Energies are electronic, with no zero-point energy unless they say so. The slab is Mo72N36, with its lowest 72 atoms held, in a cell of 1.08 nm² by 25 Å, with a dipole correction. Its k-mesh is 2×2 shifted for structures and 3×3 shifted for energies, which are extrapolated from a Gaussian smearing of 0.2 eV. Each energy had a search for lower electronic states. rev-vdW-DF2's also tested for a magnet, and the other methods have spin only where it found one. Free molecules and solids were relaxed in rev-vdW-DF2 too, in cells and meshes of their own, and each method has one cutoff for them and the slab. Atoms count as bonded within 1.22 times the sum of their covalent radii plus 0.1 Å, and hollows of different stacking aren't told apart. Wavenumbers are with the slab held still, so by the reduced mass the stretch of a bond to one of its atoms is too low, by up to about half where that atom is much the lighter.", "search": "The learned potential PET-MAD relaxed 112 starts, which were made by docking it at random sites. It then tried 64 changes to the lowest. Another learned potential relaxed 144 more starts. DFT relaxed 5 of the proposed structures.", "known_errors": ["Against 9 binding energies of H, O and small molecules on Ru, Rh and Ir, derived from measurements, the mean absolute error was 0.33 eV (29% of the mean size) in rev-vdW-DF2, 0.49 (43%) in r²SCAN+rVV10, 0.33 (29%) in optB88-vdW and 0.29 (25%) in RPBE. In rev-vdW-DF2, all of them were too strong. RPBE's error is mostly that of NH₃ and two alkanes, which it binds too weakly or not at all. In rev-vdW-DF2, 7 differences between them of over 0.2 eV (0.61 on average) were 25% off, and 100% had the right sign. So rev-vdW-DF2 missed our pass mark (0.2 eV and 25%, with differences under 50% off and 85% right in sign). Trends between faces are barely tested. No measured case had a halogen, a precursor or a large ligand, or was on Mo or a compound.", "In all 26 whole reactions that were checked against tabulated enthalpies (of metal halides, carbonyls and RuO₄), all four methods put the way from the gaseous precursor to the film too far uphill, by a mean 1.6 to 1.9 eV a molecule (47% to 57% of the mean size). Their spread doesn't show this error, and how it's shared among the steps is unknown.", "A random 75 early fragments were searched again, about three times as hard and from another seed. In rev-vdW-DF2 that found a state over 0.1 eV lower (3% of a mean formation energy) in 6 of them, by at most 0.8 eV. The larger ones among them had had about 50 to 65 starts on PET-MAD, where later ones have 112."], "first_starts_that_became_something_else_on_PET-MAD": {"MoCl* + Cl*": 5}, "formation_energy_eV": {"reaction": "Mo(solid) + 2 HCl(g) → MoCl2* + H2(g)", "rev-vdW-DF2": -2.62, "r²SCAN+rVV10": -2.88, "optB88-vdW": -2.85, "RPBE": -1.73, "range": "1.15 eV, 46% of their mean size (0.26 eV without RPBE)", "signs": "agree"}, "in_rev-vdW-DF2": {"bonded": "Mo to 4 Mo; Cl to 1 Mo (×2)", "bonds_to_the_slab_Å": {"Mo1–Mo(s)": [2.28, 2.84, 2.85, 3.06], "Cl2–Mo(s)": [2.51], "Cl3–Mo(s)": [2.51]}, "own_bonds_Å": {"Mo1–Cl2": 2.38, "Mo1–Cl3": 2.38}, "bader_charge_e": -0.62, "bader_charges_e": {"Mo1": 0.56, "Cl2": -0.59, "Cl3": -0.59}, "work_function_eV": {"clean": 4.15, "with_it": 4.28}, "d_band_centre_of_the_bonded_atoms_when_clean_eV": -0.3, "largest_move_of_a_slab_atom_Å": 0.34, "wavenumbers_cm-1": "76 89 115 137 185 199 202 285 336", "poses_and_their_eV_above_it_on_the_structures_mesh": [["Mo to 4 Mo; Cl to 1 Mo (×2)", 0.0], ["Mo to 4 Mo; Cl to 1 Mo (×2)", 0.11]], "structure_Å": "Mo1 0.00 0.00 1.63; Cl2 -1.78 1.45 2.27; Cl3 1.45 -1.78 2.26; Mo(s) 1.08 1.08 -0.06; Mo(s) -1.71 -1.69 -0.26; Mo(s) -1.82 1.16 -0.23; Mo(s) 1.15 -1.83 -0.23"}, "run_times": ["a search for a fragment's poses with the learned potential PET-MAD (111 atoms): 648 s on 16 vCPUs (Intel Xeon).", "relaxations with a learned potential, and not DFT (111 atoms): 18 s on one shared H100.", "rev-vdW-DF2 relaxation of a slab, 6 runs (108 to 111 atoms): 56 to 808 s each on 16 vCPUs (AMD EPYC, Intel Xeon).", "rev-vdW-DF2 single point on a slab, with a search for lower electronic states, 3 runs (108 to 111 atoms): 35 to 868 s each on 16 vCPUs (AMD EPYC, Intel Xeon).", "r²SCAN+rVV10 single point on a slab, with a search for lower electronic states, 2 runs (108 to 111 atoms): 332 to 555 s each on 16 vCPUs (Intel Xeon).", "optB88-vdW single point on a slab, with a search for lower electronic states, 2 runs (108 to 111 atoms): 133 to 247 s each on 16 vCPUs (Intel Xeon).", "RPBE single point on a slab, with a search for lower electronic states, 2 runs (108 to 111 atoms): 57 to 180 s each on 16 vCPUs (AMD EPYC, Intel Xeon).", "rev-vdW-DF2 force constants of an adsorbate by finite differences in the DFT code (111 atoms): 1,380 s on 16 vCPUs (Intel Xeon)."]}